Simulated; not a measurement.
{"property": "core-level binding energies and their shifts (XPS)", "surface": "amorphous SiO₂ with 4.1 Si–CH₃ per nm²", "species": "O (oxygen atom), adsorbed whole. It is bonded to 1 O and 1 Si of the surface. Within the slab 1 Si–O bond opened.", "structure_from": "r²SCAN+rVV10 in our DFT code relaxed it, after a search with a learned potential. It's the lowest structure found in which the adsorbate stays whole, but the search also met a lower product of a reaction. In that functional it lies at -1.71 eV from the clean slab and the free adsorbate.", "series": ["Core levels after adsorption of single atoms on amorphous SiO₂ with 4.1 Si–CH₃ per nm², changing the element", "Core levels after adsorption of OHx on amorphous SiO₂ with 4.1 Si–CH₃ per nm², changing the number of H", "Core levels after adsorption of O on the metals, nitrides and oxides that meet in selective deposition, changing the surface", "Core levels after adsorption of O on amorphous SiO₂, changing how the surface is ended"], "slab": "The slab was cut from a glass that the learned potential PET-MAD-S 1.6 quenched from the melt, and that r²SCAN+rVV10 relaxed to zero stress. Its lower part is held, and the cut bonds there are capped with H or OH. That potential chose which silanols to condense, and annealed the top, and r²SCAN+rVV10 then chose among several forms. CH₃ took the place of every silanol's OH, and one Si bears two. Here its cell has 55 O, 29 Si, 24 H and 6 C in all, on 1.45 nm², which makes 0.69 of the added species per nm². This is one patch of 1.5 nm² of one glass, whose sites differ from each other and from other patches'. It has strained small rings, and hollows about 5 Å deep. Its CH₃ are crowded, so taking one off can also release strain.", "definition": "A binding energy is the energy that takes one electron out of that atom's core shell, with the other electrons relaxed and the nuclei held, as in the main line of an X-ray photoelectron spectrum (XPS). It counts from the clean face's vacuum level, with the substrate's own lines held where they are on the clean face, as spectra are aligned in practice. A measured spectrum counts from the sample's Fermi level, and so lies several eV lower, so it's the distances between the lines here, the substrate's included, that compare with one. A shift is this line less the other, so that a positive one is a higher binding energy. Its initial-state part is the change in the depth of the shell's Kohn–Sham level without a hole, and its final-state part is the rest, which is negative where the hole is better screened. Satellites, multiplets and vibrations are left out.", "method": "Plane-wave PAW DFT in VASP 6.6.1, in r²SCAN, HSE06 and PBEsol, all on that one structure, with a cutoff of 450 eV, real-space projectors, Gaussian smearing of 0.05 eV, the Γ point, and the Coulomb kernel cut off across the vacuum. The PAW files are O, Si_GW, H and C. Each energy is the difference of two self-consistent total energies, with and without the hole (ΔSCF). The hole is spherical and has no spin, and the rest of the core is frozen. The runs have no spin. The electron leaves the slab. Our own classical correction turns the thin slab, with a hole in every cell, into a thick solid with one hole. It treats the hole as a charge in a layered dielectric (after Komsa and Pasquarello, Phys. Rev. Lett. 110, 095505, 2013), whose permittivity is the slab's own answer to a field in r²SCAN. With a hole the bands' fillings are held, with few or no empty bands, so VASP's warnings of too few bands and of their order are expected. The energy is minimised until a step gains under 3 meV, or for at most 16 steps (twice, if those still gain over 30), in PBEsol from the ground state's orbitals, and then in each other functional from the last one's. That aims at the state which grows out of the ground state, though where the hole pulls an empty level down, electrons can drift into it. Charges are Bader's, from critic2, and count the hole's own. They're only a rough guide to a shift, since a hole makes its atom's basin swell, and the border between two atoms of one element moves easily. So a species' gain of Bader electrons overstates what the hole draws from the slab, most of all where its atom is bonded to the surface. A bond here is a distance within about 0.4 Å of the sum of two covalent radii.", "scale": "The calculation gives only differences, so each functional is made to match one measured line of each element, which no shift depends on: O 1s at 539.9 eV in H2O gas (as given by Ozaki et al., 2016); Si 2p3/2 at 107.1 eV in SiH4 gas (our estimate from the 107.3 eV that Ozaki et al., 2016 give for Si 2p, which we take for the doublet's centre).", "known_errors": "Our lab check was on OH, water and small molecules on oxides, half of them on TiO₂. r²SCAN missed 14 measured shifts between two lines of one element in one sample by 0.30 eV on average, or 11% of their mean size (HSE06 by 0.31 eV and PBEsol by 0.29 eV), and by 1.1 at most, and had the right sign in 14 of the 14 of 0.2 eV or more. It missed 4 distances between lines of unlike elements by 0.34 eV on average, or 0.16% (HSE06 by 0.26 eV and PBEsol by 0.53 eV), and by 0.5 at most. That met our own marks. It had no case like this one, with such a species on this sort of substrate, so these values' errors may be larger. On the molecules by which we chose the PAW files, r²SCAN's shifts differed on average from those of all-electron PySCF, whose whole core relaxes, by 0.03 eV for O (2%; 8 molecules; 0.05 eV in the final-state part alone) and 0.18 eV for Si (7%; 6 molecules; 0.11 eV in the final-state part alone). In tests on a few insulators and semiconductors, a line moved by 0.03 eV on average and 0.16 at most with the holes twice as far apart, at the same coverage (21 holes, in PBEsol); by 0.03 eV on average and 0.10 at most with a thicker slab (9 holes, in PBEsol); by 0.01 eV on average and 0.08 at most with a finer k-mesh (15 holes, in PBEsol); by 0.03 eV on average and 0.13 at most with a cutoff of 600 eV and exact projectors (9 holes, in r²SCAN). Between our thin slabs of one compound, the distance of the substrate's own lines from each other varies by up to about 0.4 eV (0.7 in SrTiO₃). No shift of a surface species from a free molecule was checked against measurements, and such a one also has the error of the face's vacuum level. The lines are for this coverage, and include the field of the species in the other cells. In three PBEsol tests outside metals, a quarter of the coverage moved a line by 0.14 to 0.37 eV, or 14 to 27% of the species' change to the vacuum level. A line also depends on its structure: bonds 0.02 Å shorter moved one molecule's Hf 4f by 0.22 eV.", "substrate": {"about": "Its own lines are of a hole on one atom near the clean slab's middle, which is only 5 Å under its outermost atoms, moved by their initial-state shifts to the mean of that element's atoms there.", "binding_energy_eV": {"Si 2p3/2": {"r²SCAN": 108.09, "HSE06": 108.1, "PBEsol": 107.83}, "O 1s": {"r²SCAN": 537.34, "HSE06": 537.28, "PBEsol": 537.31}}, "standard_deviation_of_those_atoms'_levels_in_r²SCAN_eV": {"Si": 0.22, "O": 0.18}, "electronic_permittivity_in_the_slab's_middle_in_r²SCAN": 2.3, "change_of_the_vacuum_level_from_the_clean_face's_in_r²SCAN_eV": 0.08}, "lines": [{"line": "O 1s", "atom": "O1", "which_is": "O, bonded to O and Si of the surface", "atoms_like_it_with_itself": 1, "bond_lengths_ang": {"surface O": [1.47], "surface Si": [1.69]}, "height_over_the_clean_face's_outermost_heavy_atom_ang": -1.0, "doubt": "Its energy was slow to settle, probably as electrons drifted into a level that the hole pulls down. So every functional's value may include some or all of that transfer, and a measured line may be split, or lie higher. ", "binding_energy_eV": {"r²SCAN": 538.16, "HSE06": 538.23, "PBEsol": 538.17}, "shifts": [{"from": "the substrate's own line", "eV": {"r²SCAN": 0.82, "HSE06": 0.95, "PBEsol": 0.86}, "initial-state_part_in_r²SCAN_eV": 1.18, "final-state_part_in_r²SCAN_eV": -0.36}, {"from": "free H2O's O bonded to 2 H", "eV": {"r²SCAN": -1.74, "HSE06": -1.67, "PBEsol": -1.74}, "initial-state_part_in_r²SCAN_eV": 1.26, "final-state_part_in_r²SCAN_eV": -3.0}], "in_r²SCAN": {"bader_charge_without_and_with_the_hole_e": [-0.84, -0.46], "species'_gain_of_bader_electrons_with_the_hole": 0.63, "correction_for_the_hole's_images_already_included_eV": 2.21}}, {"line": "Si 2p3/2", "atom": "Si2", "which_is": "surface Si bonded to 2 O and C, and to O of the species", "atoms_like_it_with_itself": 1, "bond_lengths_ang": {"O": [1.6, 1.65], "C": [1.83], "species O": [1.69]}, "height_over_the_clean_face's_outermost_heavy_atom_ang": -1.5, "binding_energy_eV": {"r²SCAN": 107.38, "HSE06": 107.43, "PBEsol": 107.2}, "shifts": [{"from": "the substrate's own line", "eV": {"r²SCAN": -0.71, "HSE06": -0.67, "PBEsol": -0.63}, "initial-state_part_in_r²SCAN_eV": -0.62, "final-state_part_in_r²SCAN_eV": -0.09}], "in_r²SCAN": {"bader_charge_without_and_with_the_hole_e": [3.1, 2.96], "correction_for_the_hole's_images_already_included_eV": 2.21}}, {"line": "O 1s", "atom": "O3", "which_is": "surface O bonded to Si, and to O of the species", "atoms_like_it_with_itself": 1, "bond_lengths_ang": {"Si": [1.67], "species O": [1.47]}, "height_over_the_clean_face's_outermost_heavy_atom_ang": -1.5, "doubt": "Its energy was slow to settle, probably as electrons drifted into a level that the hole pulls down. So every functional's value may include some or all of that transfer, and a measured line may be split, or lie higher. ", "binding_energy_eV": {"r²SCAN": 538.07, "HSE06": 538.17, "PBEsol": 538.07}, "shifts": [{"from": "the substrate's own line", "eV": {"r²SCAN": 0.74, "HSE06": 0.89, "PBEsol": 0.76}, "initial-state_part_in_r²SCAN_eV": 1.16, "final-state_part_in_r²SCAN_eV": -0.42}], "in_r²SCAN": {"bader_charge_without_and_with_the_hole_e": [-0.82, -0.47], "correction_for_the_hole's_images_already_included_eV": 2.21}}], "agreement_of_the_functionals": {"shifts_whose_sign_they_agree_on": 4, "shifts_whose_sign_they_disagree_on": 0, "their_mean_span": "0.11 eV, or 11% of the shifts' mean size"}, "clean_face's_top_atoms'_binding_energies_in_r²SCAN_eV": ["Si bonded to 3 O and C, 1.6 Å deep: 107.43", "O bonded to 2 Si, 1.6 Å deep: 537.11", "Si bonded to 2 O and 2 C, 1.8 Å deep: 106.66", "Si bonded to 4 O, 2.1 Å deep: 108.08"], "structure": {"about": "In Å, with z along the outward normal. The atoms with lines are numbered, and the rest of the species and the slab's nearest atoms follow.", "cell_ang": [[12.048, 0.0, 0.0], [-0.184, 12.041, 0.0], [0.0, 0.0, 22.0]], "atoms": ["O1 0.00 0.00 0.00", "Si2 -1.56 0.42 -0.49", "O3 0.32 -1.36 -0.45", "O -2.34 -0.96 -0.59", "O -1.66 1.21 -1.94", "Si 1.93 -1.25 -0.91", "C -2.23 1.44 0.87", "H 0.24 1.93 -1.10", "H -0.14 -3.67 -0.84", "H -2.48 0.77 1.69", "H -3.14 1.97 0.56", "H -1.52 2.18 1.24", "O 2.23 -2.73 -1.54", "H 0.95 2.37 0.46", "O 2.02 -0.04 -1.98", "C -1.13 -3.71 -0.38", "C 0.80 2.68 -0.58", "H -1.02 -3.61 0.70", "C 3.05 -0.90 0.50", "H 2.75 0.02 1.00", "Si -2.34 -2.51 -1.04", "Si -1.04 0.81 -3.39", "O -0.73 -0.76 -3.29", "H 3.03 -1.71 1.22", "H 1.77 2.69 -1.08", "O -0.05 -3.22 -3.35"]}, "run_times": ["the ground state of a slab in VASP, in PBEsol and then r²SCAN and then HSE06, with its answer to a field (114 atoms): 1,007 s on 16 vCPUs (AMD EPYC).", "a core hole of a slab in VASP, in PBEsol and then r²SCAN and then HSE06, 3 runs (114 atoms): 402 to 746 s each on 16 vCPUs (AMD EPYC, Intel Xeon)."]}